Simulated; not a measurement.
{"material": "amorphous SiO₂/largely crystalline HfO₂ with an oxide layer of 75% Lu and 25% Sc", "family": "dipole layers between amorphous silica and largely crystalline hafnia", "design": {"dopant": "Sc", "codopant": "Lu", "share": 75}, "added_cations_1e14_per_cm2": {"Lu": 5.44, "Sc": 1.81}, "method": "Learned potentials made this structure. NEP89 quenched the two films, and PET-MAD relaxed them, and then, with every mass set to 25 u, melted the middle of the stack at 5000 K, held it at 3200 K for 4.5 ps, cooled it to 1400 K in 9 ps and then to 100 K, and relaxed it. r²SCAN at 500 eV (PAW, Γ point, dipole correction) then relaxed it for up to 12 steps, towards 0.12 eV/Å. Atoms tagged 0 stayed where the potentials put them, and those tagged 2 moved as one body. The undoped stacks' and crystalline oxides' values were calculated beforehand in the DFT code, with the same PAW files. A threshold shift is the vacuum step of a blank, which is the same stack with a layer of HfO₂, less this stack's.", "check_against_measurements": "This method missed its check: for six elements, differences between mean shifts were 0.32 V off, where 0.25 was allowed and predicting no change gives 0.44. That supports a large change's direction, and not its size. The other quantities are unchecked. No measured shift was compared for Lu. Measured with Sc alone, in other stacks: −0.05 V for a whole film of its oxide, with fixed charge taken out (Adachi et al., ECS Transactions 11(4), 157, 2007).", "limits": "There is no silicon channel, gate metal or fixed charge, and the layer was put at the interface by hand. The potentials have no explicit long-range electrostatics. PET-MAD's energies favour large dipoles more than r²SCAN's do, so it probably exaggerates differences between layers. The slab's free faces can set its gap. The melt's height is fixed by an assumed volume for each oxide, which the added thickness mostly repeats.", "note": "This is one small glass. Its step scatters from glass to glass by 0.6 to 1.2 V, depending on the layer, so only the mean of many is a prediction. A state's shares are as the DFT code divides it among the atoms, and another division would give other shares.", "zero_of_the_shifts": "The blank only adds HfO₂ to HfO₂, which should shift nothing, yet its vacuum step lies 0.26 ± 0.05 V from that of the stack with no layer, for an unknown cause. So the zero of these shifts is unsure by about that much, and those from the blank were mostly more negative than the measured ones. This layer's mean shift is negative from the blank and positive from the stack with no layer, so the calculation doesn't show which way it moves a threshold.", "threshold_shift_of_all_cells_V": {"mean": -0.256, "standard_error": 0.078, "cells": 124, "mean_from_the_stack_with_no_layer": 0.012}, "r2SCAN": {"vacuum_step_hafnia_less_silica_eV": -0.504, "slab_gap_eV": 3.982, "highest_filled_state_shares": {"O": 0.95, "Si": 0.0, "Hf": 0.05, "Lu": 0.0, "Sc": 0.0}, "lowest_empty_state_shares": {"O": 0.51, "Si": 0.02, "Hf": 0.31, "Lu": 0.1, "Sc": 0.05}, "threshold_shift_V": -1.402, "largest_force_left_eV_per_angstrom": 0.094, "dopants": {"Lu": {"effective_coordination_number": 5.35, "oxygen_bond_angstrom": 2.211, "share_of_its_oxygens_on_Si": 0.44, "share_of_its_oxygens_on_Hf": 0.44}, "Sc": {"effective_coordination_number": 4.48, "oxygen_bond_angstrom": 2.024, "share_of_its_oxygens_on_Si": 0.67, "share_of_its_oxygens_on_Hf": 0.0}}, "Si_O_Si_bridges": 41, "oxygens_on_one_Si": 14, "O_O_bonds": 0}, "structure_from_the_learned_potentials": {"cell_angstrom": [10.5, 10.5, 29.0], "elements": "O O O O O Si O Si O O O O Si O Si O Si O Si O O O O Si O Si Si Si O Si O O O Si O Si Si O Si Si O O Si O O Si O Si O O O O O O O Si Si O O O O Si O O O O O O Si O O Si O Hf O O O O Hf Hf O O Hf O O Hf O O Hf O Hf O O O O O Hf O Hf O O O O O O O Hf O O O Hf Hf Hf O O Hf O Hf Hf O O O Hf Hf Hf O O O O O O Hf Hf Hf O O Hf O O O O O O Hf O O Lu Lu O O O Lu O O O Lu Lu O Sc O Sc O O Lu", "tags": "00010111010101100110000000010110111000000010110111001100010111111011110112222121121122112121222212112222122121122112121222111122211211121111121211111111111111111111", "positions_angstrom": [[1.98, 3.914, 7.938], [7.871, 2.614, 8.056], [5.545, 5.747, 6.56], [8.777, 7.092, 9.874], [4.013, 0.08, 5.98], [2.279, 3.372, 11.974], [4.202, 5.916, 9.801], [1.371, 10.072, 17.161], [9.98, 6.447, 5.178], [6.546, 10.132, 17.539], [4.756, 4.007, 8.327], [8.024, 3.061, 15.236], [0.583, 4.335, 8.667], [6.928, 9.237, 10.032], [5.351, 9.653, 9.767], [0.914, 9.46, 8.917], [7.845, 2.907, 6.441], [1.326, 10.083, 15.586], [1.899, 0.075, 9.559], [8.814, 4.104, 5.919], [8.344, 1.584, 5.605], [6.611, 7.559, 8.237], [1.002, 4.284, 5.524], [5.262, 9.753, 6.596], [1.362, 9.98, 6.403], [8.335, 0.04, 6.128], [10.143, 5.045, 6.018], [10.362, 1.659, 11.304], [5.351, 8.254, 5.972], [5.964, 3.495, 12.473], [0.597, 3.076, 11.905], [2.798, 0.661, 8.231], [2.546, 4.381, 13.172], [4.263, 0.955, 12.019], [2.879, 3.787, 10.483], [9.176, 7.733, 5.816], [5.084, 4.227, 6.758], [10.095, 8.07, 7.113], [2.203, 3.553, 6.35], [0.196, 9.522, 7.468], [6.27, 3.27, 6.19], [4.989, 9.603, 8.183], [4.599, 9.49, 14.523], [9.394, 0.018, 7.383], [8.891, 1.954, 10.614], [4.306, 4.304, 9.86], [2.123, 1.965, 6.045], [4.806, 6.898, 10.909], [10.017, 0.873, 12.65], [5.451, 3.815, 10.943], [6.756, 10.362, 6.467], [8.835, 9.25, 5.199], [4.505, 8.441, 10.484], [4.101, 10.149, 13.025], [10.26, 2.956, 8.84], [2.582, 0.539, 6.632], [6.294, 7.138, 6.689], [2.568, 9.911, 10.853], [7.734, 7.048, 6.008], [4.979, 0.515, 10.601], [8.362, 4.466, 9.883], [9.335, 5.651, 10.464], [6.431, 6.779, 10.851], [9.09, 8.274, 14.585], [0.915, 1.18, 10.204], [10.331, 5.324, 7.621], [0.915, 8.608, 17.821], [0.381, 5.263, 10.01], [8.737, 2.97, 9.358], [6.24, 9.622, 14.521], [3.7, 4.014, 5.941], [7.259, 7.649, 9.725], [8.747, 9.884, 19.364], [1.839, 7.38, 22.294], [5.336, 0.697, 23.822], [0.088, 1.011, 21.996], [5.335, 3.504, 23.76], [0.028, 2.81, 15.316], [8.839, 2.13, 22.289], [4.775, 0.772, 17.378], [1.82, 7.656, 20.102], [1.836, 0.698, 23.817], [3.65, 3.422, 19.602], [8.908, 7.467, 20.118], [5.34, 8.758, 23.768], [5.34, 7.381, 22.299], [0.071, 6.096, 18.214], [1.324, 10.321, 19.973], [3.589, 10.046, 23.394], [3.674, 7.904, 18.125], [0.09, 10.048, 23.392], [10.438, 3.053, 18.014], [3.588, 1.012, 22.002], [8.839, 5.945, 23.819], [5.334, 5.944, 23.822], [7.092, 8.789, 21.817], [0.232, 1.7, 19.457], [0.088, 6.264, 22.0], [5.193, 6.464, 18.251], [5.565, 7.511, 20.026], [1.837, 5.944, 23.815], [3.588, 6.264, 21.999], [1.835, 3.505, 23.755], [7.088, 6.265, 22.007], [5.3, 5.61, 16.313], [3.582, 3.534, 21.805], [0.086, 4.794, 23.384], [7.665, 2.597, 17.796], [0.088, 8.785, 21.814], [8.886, 2.007, 20.196], [9.302, 1.974, 16.614], [3.584, 4.794, 23.386], [5.337, 2.13, 22.293], [8.618, 0.364, 15.466], [3.488, 5.351, 18.911], [7.09, 10.047, 23.398], [5.4, 2.579, 20.175], [1.837, 2.129, 22.286], [6.828, 9.131, 19.4], [1.842, 8.756, 23.763], [8.837, 3.506, 23.758], [0.083, 3.535, 21.801], [2.014, 6.684, 18.112], [6.691, 4.022, 16.536], [10.398, 8.843, 19.718], [10.201, 5.395, 14.542], [7.086, 3.538, 21.807], [7.088, 1.015, 22.008], [8.84, 8.757, 23.771], [2.143, 5.792, 16.35], [0.994, 8.324, 13.039], [7.086, 4.795, 23.391], [7.326, 3.244, 19.704], [3.172, 9.302, 19.666], [8.603, 4.694, 19.948], [8.843, 0.698, 23.819], [8.59, 6.046, 18.637], [1.936, 2.489, 20.126], [3.873, 2.457, 17.963], [4.974, 10.186, 19.467], [0.143, 0.578, 17.672], [3.597, 8.788, 21.812], [4.153, 10.481, 15.682], [8.84, 7.384, 22.3], [5.39, 1.896, 12.783], [8.432, 5.128, 16.819], [3.85, 5.72, 14.362], [9.484, 3.685, 13.554], [5.724, 2.178, 16.048], [6.35, 4.791, 18.575], [5.42, 4.497, 13.601], [10.39, 9.945, 14.147], [7.51, 3.131, 12.751], [9.316, 5.667, 12.072], [3.885, 8.06, 14.407], [6.855, 1.443, 14.44], [7.613, 8.995, 16.013], [2.801, 10.436, 17.885], [2.845, 8.555, 12.337], [3.957, 6.763, 12.266], [10.045, 6.956, 13.463], [7.112, 7.58, 17.913], [2.938, 1.862, 12.112], [0.244, 4.713, 16.44]]}, "structure_after_r2SCAN": {"cell_angstrom": [10.5, 10.5, 29.0], "elements": "O O O O O Si O Si O O O O Si O Si O Si O Si O O O O Si O Si Si Si O Si O O O Si O Si Si O Si Si O O Si O O Si O Si O O O O O O O Si Si O O O O Si O O O O O O Si O O Si O Hf O O O O Hf Hf O O Hf O O Hf O O Hf O Hf O O O O O Hf O Hf O O O O O O O Hf O O O Hf Hf Hf O O Hf O Hf Hf O O O Hf Hf Hf O O O O O O Hf Hf Hf O O Hf O O O O O O Hf O O Lu Lu O O O Lu O O O Lu Lu O Sc O Sc O O Lu", "tags": "00010111010101100110000000010110111000000010110111001100010111111011110112222121121122112121222212112222122121122112121222111122211211121111121211111111111111111111", "positions_angstrom": [[1.98, 3.914, 7.938], [7.871, 2.614, 8.056], [5.545, 5.747, 6.56], [8.849, 7.15, 9.764], [4.013, 0.08, 5.98], [2.406, 3.423, 11.929], [4.303, 6.025, 9.695], [1.856, 10.344, 16.829], [9.98, 6.447, 5.178], [7.01, 10.372, 17.273], [4.756, 4.007, 8.327], [8.376, 3.197, 14.949], [0.583, 4.335, 8.667], [7.027, 9.298, 9.955], [5.441, 9.716, 9.733], [0.914, 9.46, 8.917], [7.845, 2.907, 6.441], [1.831, 10.342, 15.248], [1.93, 0.064, 9.538], [8.814, 4.104, 5.919], [8.344, 1.584, 5.605], [6.611, 7.559, 8.237], [1.002, 4.284, 5.524], [5.262, 9.753, 6.596], [1.362, 9.98, 6.403], [8.335, 0.04, 6.128], [10.143, 5.045, 6.018], [10.423, 1.714, 11.231], [5.351, 8.254, 5.972], [6.134, 3.618, 12.376], [0.72, 3.115, 11.806], [2.798, 0.661, 8.231], [2.736, 4.394, 13.128], [4.442, 1.086, 11.917], [2.934, 3.908, 10.439], [9.176, 7.733, 5.816], [5.084, 4.227, 6.758], [10.095, 8.07, 7.113], [2.203, 3.553, 6.35], [0.196, 9.522, 7.468], [6.27, 3.27, 6.19], [4.989, 9.603, 8.183], [4.968, 9.61, 14.3], [9.394, 0.018, 7.383], [8.924, 1.962, 10.575], [4.354, 4.411, 9.831], [2.123, 1.965, 6.045], [4.916, 6.941, 10.857], [10.066, 0.94, 12.571], [5.519, 3.969, 10.898], [6.756, 10.362, 6.467], [8.835, 9.25, 5.199], [4.644, 8.514, 10.52], [4.321, 10.266, 12.881], [10.26, 2.956, 8.84], [2.582, 0.539, 6.632], [6.294, 7.138, 6.689], [2.684, 9.942, 10.781], [7.734, 7.048, 6.008], [5.108, 0.621, 10.488], [8.388, 4.51, 9.831], [9.358, 5.71, 10.385], [6.539, 6.834, 10.829], [9.433, 8.405, 14.46], [0.958, 1.187, 10.152], [10.331, 5.324, 7.621], [1.4, 8.865, 17.454], [0.405, 5.289, 9.984], [8.737, 2.994, 9.348], [6.602, 9.719, 14.158], [3.7, 4.014, 5.941], [7.33, 7.704, 9.679], [9.224, 10.172, 19.033], [2.284, 7.646, 21.917], [5.781, 0.963, 23.445], [0.533, 1.277, 21.618], [5.78, 3.77, 23.382], [0.357, 2.984, 15.018], [9.284, 2.396, 21.912], [5.244, 1.022, 17.114], [2.259, 7.888, 19.731], [2.281, 0.964, 23.44], [4.097, 3.683, 19.24], [9.319, 7.743, 19.728], [5.785, 9.024, 23.391], [5.784, 7.648, 21.921], [0.501, 6.357, 17.817], [1.77, 10.552, 19.629], [4.034, 10.312, 23.016], [4.108, 8.151, 17.756], [0.535, 10.314, 23.014], [10.809, 3.271, 17.695], [4.033, 1.278, 21.624], [9.284, 6.211, 23.442], [5.779, 6.21, 23.444], [7.537, 9.056, 21.439], [0.67, 1.922, 19.137], [0.533, 6.53, 21.622], [5.611, 6.69, 17.939], [5.982, 7.775, 19.69], [2.282, 6.21, 23.438], [4.033, 6.531, 21.622], [2.28, 3.771, 23.377], [7.533, 6.531, 21.629], [5.671, 5.853, 16.028], [4.027, 3.8, 21.427], [0.531, 5.06, 23.007], [8.005, 2.791, 17.467], [0.533, 9.051, 21.436], [9.316, 2.283, 19.835], [9.659, 2.158, 16.34], [4.029, 5.06, 23.008], [5.782, 2.396, 21.915], [8.993, 0.497, 15.256], [3.884, 5.617, 18.589], [7.534, 10.314, 23.02], [5.829, 2.791, 19.811], [2.282, 2.395, 21.909], [7.302, 9.37, 19.101], [2.286, 9.022, 23.386], [9.282, 3.772, 23.381], [0.528, 3.802, 21.424], [2.453, 6.942, 17.771], [7.022, 4.195, 16.204], [10.851, 9.091, 19.349], [10.579, 5.581, 14.286], [7.531, 3.805, 21.429], [7.533, 1.281, 21.631], [9.285, 9.023, 23.394], [2.586, 5.951, 16.029], [1.225, 8.448, 12.886], [7.531, 5.061, 23.013], [7.742, 3.497, 19.35], [3.638, 9.542, 19.322], [9.004, 4.974, 19.547], [9.288, 0.964, 23.442], [9.031, 6.302, 18.237], [2.383, 2.741, 19.736], [4.345, 2.764, 17.582], [5.43, 10.43, 19.164], [0.611, 0.821, 17.331], [4.042, 9.054, 21.435], [4.64, 10.583, 15.496], [9.284, 7.65, 21.922], [5.572, 2.021, 12.656], [8.784, 5.29, 16.481], [4.09, 5.843, 14.287], [9.707, 3.9, 13.364], [6.138, 2.311, 15.704], [6.675, 4.978, 18.252], [5.688, 4.589, 13.562], [10.708, 10.082, 14.022], [7.693, 3.261, 12.533], [9.341, 5.799, 11.985], [4.248, 8.181, 14.236], [7.276, 1.546, 14.111], [7.91, 9.144, 15.75], [3.258, 10.732, 17.591], [3.08, 8.637, 12.266], [4.041, 6.755, 12.179], [10.267, 7.118, 13.249], [7.523, 7.798, 17.58], [3.076, 1.918, 11.995], [0.691, 4.859, 16.142]]}, "run_times": ["melt and quench of 2 cells with the learned potential PET-MAD, 64 runs (164 atoms): 2,024 to 5,140 s each on 4 vCPUs (AMD EPYC, Intel Xeon).", "r²SCAN relaxation, 128 runs (164 atoms): 130 to 1,020 s each on 16 vCPUs (AMD EPYC, Intel Xeon).", "HSE06 single point, 4 runs (164 atoms): 425 to 596 s each on 16 vCPUs (AMD EPYC)."]}